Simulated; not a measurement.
{"formula": "ZrTi3Zn4", "space_group": "P4/mmm", "property": "magnetic moments under pressure", "method": {"name": "r²SCAN, from cells of slightly less and more volume with the shape and atoms relaxed, at 0 K", "program": "dft", "known_error": "In our tests of r²SCAN on three strongly magnetic metals, the net moment's fall with pressure was within 12% of the measured one in two of them, but three times too small in YFe₂, and in 29 crystals whose d ln m/d ln V was 1 or more, another meta-GGA found no magnetic order in half, and typically differed by a factor of two in the rest."}, "caution": "The crystal's structure or ground state is in some doubt; see the notes after the results.", "values": {"log_moment_slope_with_log_volume": 9.79, "hydrostatic_bulk_modulus_GPa": 113}, "structure": {"cell": {"a": 4.492, "c": 6.373}, "sites": [["Zr", "1a", 0, 0, 0], ["Ti", "1b", 0, 0, 0.5], ["Ti", "1c", 0.5, 0.5, 0], ["Ti", "1d", 0.5, 0.5, 0.5], ["Zn", "4i", 0, 0.5, 0.2649]], "relaxed_in": "r²SCAN", "starting_structure": "a calculated one from the Alexandria database"}, "ground_state": {"method": "r²SCAN", "program": "dft", "energy_above_hull_meV_per_atom": 38, "magnetic_order": "antiferromagnetic"}, "notes_on_the_results": {"notes": ["With 2% less and more volume (steps of 0.02 in ln V), and the shape and atoms relaxed, in the same magnetic order, the pressure changes by +2.36 and −2.17 GPa, which is a bulk modulus of 113 GPa. Each 1% of volume changes a by 0.38% and c by 0.24%.", "The integral of the spin density's size, which is 0.18 μB per atom, changes by −21.26% when squeezed and by +17.89% when stretched, so d ln m/d ln V is 9.79.", "The remaining notes are on the crystal's structure and ground state.", "DFT often gives a metal weak moments that the real one lacks, so this one's may not be real."]}, "run_times": {"this_property": ["r²SCAN relaxation in a fixed cell, 5 runs (16 atoms, 320 k-points, spin-polarised): from 13 s (1 step) to 71 s (3 steps) on 16 vCPUs, summing to 2.8 min."]}}